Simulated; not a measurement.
{"formula": "La2Pd2Pb", "space_group": "P4/mbm", "property": "orbital make-up of the electronic states", "method": {"name": "r²SCAN, with Löwdin's projections of the states", "program": "our DFT code", "known_error": "In our tests on 61 crystals, our DFT code and VASP agreed within 0.05 eV on a centre and 1 point on a share nine times in ten, but another choice of orbitals often changes a share by 10 to 60% of itself, and typically moves a centre by 0.1 eV, or by 0.3 for an early metal's d and 0.7 for a metal's p."}, "notes": ["Our DFT code projects the states on free atoms' orbitals, made orthogonal by Löwdin's method, and our own script averages over energy, so counts and shares are approximate.", "A shell's centre is the mean energy of the middle 80% of its filled states, over all its element's atoms, and its marks are the means around their 10% and 90% points. Its count includes its share of the bonds, so a formally empty shell has one too.", "Energies are from the Fermi level, and states are counted down to −12 eV, or −17 for La 5d, Pb 6s and Pb 6p. A shell may have gaps between its marks, so its centre is a mean and needn't be a level. Weight in a distant band can pull a mark far out, and the centre too.", "Densities of states are of both spins, and are converged to about 5%, except beside narrow peaks and in dips. Those at the Fermi level are averaged over about 0.1 eV, so beside a steep edge they take in its tail.", "The rest of the states lies in shells that aren't named, such as most elements' outer s, or in no orbital, as between the atoms. Most metals' empty p shells aren't projected on, so their neighbours' counts and shares take in part of that weight.", "The d shell of La is wide enough to take in part of the neighbours' states, so its weight in the filled states and at the Fermi level can be too high.", "The f shell of La is empty in the free atom, so its count is mixed in from other states, and its weight in the filled states and at the Fermi level depends much on the projection.", "These states are calculated without spin–orbit coupling, which would split Pb 6p."], "values": {"filled_shells": {"La 5d": {"electrons_per_atom": 2.0, "centre_eV": -2.36, "lower_mark_eV": -5.1, "upper_mark_eV": -0.4}, "La 4f": {"electrons_per_atom": 0.2, "centre_eV": -1.97, "lower_mark_eV": -3.8, "upper_mark_eV": -0.2}, "Pd 4d": {"electrons_per_atom": 9.2, "centre_eV": -3.28, "lower_mark_eV": -4.0, "upper_mark_eV": -2.3}, "Pb 6s": {"electrons_per_atom": 1.6, "centre_eV": -8.76, "lower_mark_eV": -9.2, "upper_mark_eV": -5.4}, "Pb 6p": {"electrons_per_atom": 2.7, "centre_eV": -2.08, "lower_mark_eV": -3.9, "upper_mark_eV": -0.5}}, "states_at_the_fermi_level_per_eV_per_atom": 0.52, "mean_states_per_eV_per_atom_in_ranges_from_the_fermi_level": {"−1.5 to 0 eV": 0.51, "−0.3 to 0 eV": 0.48, "0 to 0.3 eV": 0.66, "0 to 1.5 eV": 0.67}, "shares_at_the_fermi_level_percent": {"La 5d": 50, "Pb 6p": 17, "Pd 4d": 9, "La 4f": 6, "Pb 6s": 1, "the rest": 17}, "states_at_the_fermi_level_per_eV_per_atom_of_its_element": {"La 5d": 0.66, "La 4f": 0.082, "Pd 4d": 0.12, "Pb 6s": 0.025, "Pb 6p": 0.44}}, "structure": {"cell": {"a": 8.036, "c": 3.918}, "sites": [["La", "4g", 0.1793, 0.6793, 0], ["Pd", "4h", 0.3767, 0.8767, 0.5], ["Pb", "2b", 0, 0, 0.5]], "relaxed_in": "r²SCAN", "starting_structure": "a measured one from the Crystallography Open Database"}, "ground_state": {"method": "r²SCAN", "program": "our DFT code", "energy_above_hull_meV_per_atom": 0, "magnetic_order": "none"}, "notes_on_the_results": {"notes": ["Within 1.5 eV of the Fermi level the density of states, per eV and atom and averaged over about 0.1 eV, is highest (1.09) at the upper end of that range. Within 1.5 eV of the Fermi level it is lowest (0.41) at −0.25 eV."]}, "run_times": {"this_property": ["Our DFT code, r²SCAN single point with density of states (10 atoms, 225 k-points, 1,088-point k-mesh for the density of states): 24 s on 16 vCPUs (AMD EPYC)."]}}